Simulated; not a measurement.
{"formula": "Ca2AuSi", "space_group": "R3m", "property": "one free layer's structure and bands, and the energy to peel it off the crystal", "method": {"name": "r²SCAN+rVV10", "program": "dft", "known_error": "Layers with moments or a Hubbard U are all but untested against measurement, and in our tests of r²SCAN+rVV10 on others its exfoliation energies lay within the wide scatter of measurements for three crystals and 35% under the one measurement for a fourth, and of gapless layers only graphene has been compared, whose work function it put 0.3 eV too low."}, "notes": ["Energies are for each Å² that the layer has in the crystal.", "The layer's values leave out spin–orbit coupling.", "The free layer keeps the order of spins that it has within the crystal, and no other was tried.", "r²SCAN can give a metal moments that the real one lacks, so the layer's may be false, and so may the bands that it has with them.", "The layer was relaxed with about 14 Å of vacuum between its images, keeping its symmetry, and wasn't tested for distortions or unstable vibrations. Its cell is converged to about 0.3% by its stress, with any steps made between relaxations in fixed cells.", "The space group and the ground state are the bulk crystal's, as are the sizes of the errors in the later notes, though their warnings about the method hold for the layer too."], "caution": "Some of these results are doubtful; see the notes after them.", "structure": {"free_layer": {"layer_group_in_its_standard_setting": "p-6m2", "cell": {"a": 4.337, "b": 4.337, "gamma": 120.0}, "columns": ["element", "x", "y", "height_Å"], "atoms": [["Ca", 0.0, 0.0, -1.797], ["Ca", 0.0, 0.0, 1.797], ["Au", 0.3333, 0.6667, 0.0], ["Si", 0.6667, 0.3333, 0.0]], "relaxed_in": "r²SCAN+rVV10"}, "bulk_crystal": {"cell": {"a": 4.267, "c": 22.226}, "sites": [["Ca", "3a", 0, 0, 0], ["Ca", "3a", 0, 0, 0.1735], ["Au", "3a", 0, 0, 0.4191], ["Si", "3a", 0, 0, 0.7547]], "relaxed_in": "r²SCAN+rVV10", "starting_structure": "a guess, made by putting other elements into a known structure and scaling its cell"}}, "values": {"exfoliation_energy_meV_per_Å2": 53.9, "exfoliation_energy_meV_per_atom": 212, "layer_band_gap_eV": 0.0, "layer_states_at_fermi_level_per_eV_per_atom": 0.67, "layer_work_function_eV": 2.98, "layer_magnetic_order": "ferromagnetic", "layer_net_moment_μB_per_formula_unit": 0.55, "layer_thickness_between_outermost_nuclei_Å": 3.59, "layer_strain_when_freed_percent": 1.6, "layer_spacing_in_the_crystal_Å": 7.41, "shortest_contact_between_layers_Å": 4.32}, "ground_state": {"method": "r²SCAN+rVV10", "program": "dft", "energy_above_hull_meV_per_atom": 162, "magnetic_order": "ferromagnetic", "kind_of_order_is_decided_in_this_method": false}, "notes_on_the_results": {"notes": ["Those differ slightly, which adds to the error of any difference between the runs, and can by itself fail a check.", "The shortest contact between the crystal's layers is Ca–Ca, which may be partly a chemical bond, unlike those in the van der Waals crystals of our tests.", "The remaining notes are on the crystal's structure and ground state.", "The magnetic order is undecided, since the lowest states are too close to rank with confidence. DFT often gives a metal weak moments that the real one lacks, so this one's may not be real."]}, "run_times": {"this_property": ["r²SCAN+rVV10 single point, 4 runs (4 atoms, 1,521 k-points, spin-polarised): 57 s to 2.0 min each on 16 vCPUs (AMD EPYC), summing to 5.8 min.", "r²SCAN+rVV10 single point, 2 runs (4 atoms, 169 k-points, spin-polarised, cell with vacuum): 56 s to 1.7 min each on 4 vCPUs (AMD EPYC).", "r²SCAN+rVV10 relaxation in a fixed cell, 4 runs (4 atoms, 169 k-points, spin-polarised, cell with vacuum): from 43 s (3 steps) to 1.9 min (6 steps) on 16 vCPUs (AMD EPYC), summing to 4.7 min.", "r²SCAN+rVV10 single point with band energies (4 atoms, 169 k-points, bands at 90 k-points, spin-polarised, cell with vacuum): 33 s on 16 vCPUs (AMD EPYC).", "Together these used 3.1 vCPU-hours."]}}